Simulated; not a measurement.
{"formula": "RbK(O2)2", "space_group": "C2/m", "property": "magnetocrystalline anisotropy and orbital moments", "method": {"name": "r²SCAN with spin–orbit coupling, by second variation with a local stand-in for r²SCAN's exchange–correlation kernel in the spins' response", "program": "dft", "known_error": "On insulators with first-row d³ or high-spin d⁵ ions in our tests, it missed the measured anisotropy by up to 0.35 meV per magnetic atom."}, "notes": ["These values belong to the calculated collinear order, which may well not be the real one, and another order would have others.", "The finest k-mesh has 3,000 points, with 71 empty bands and a smearing of 0.1 eV.", "An element's sites are numbered as they come in the structure.", "The remaining notes are on the crystal's structure and ground state.", "Where the moments lie on non-metals, the gap in r²SCAN can be far narrower than a hybrid functional's.", "r²SCAN can choose the wrong magnetic order, or give one to a crystal that really has none."], "caution": "Some of these results are doubtful; see the notes after them.", "structure": {"cell": {"a": 7.832, "b": 4.184, "c": 7.853, "beta": 121.98}, "sites": [["Rb", "2a", 0, 0, 0], ["K", "2d", 0, 0.5, 0.5], ["O", "4i", 0.1915, 0, 0.783], ["O", "4i", 0.2901, 0, 0.6872]], "relaxed_in": "r²SCAN", "starting_structure": "a calculated one from the Alexandria database"}, "values": {"anisotropy_constant_MJ_per_m3": null}, "ground_state": {"method": "r²SCAN", "program": "dft", "energy_above_hull_meV_per_atom": 1, "magnetic_order": "ferromagnetic"}, "notes_on_the_results": {"notes": ["None of the figures below is given as a value, since r²SCAN loses the gap that the crystal has in its ground state.", "Spin–orbit coupling is added to the collinear state by second variation. In r²SCAN the spin moments within atomic spheres are O1 0.33, O2 0.34 μB. The net spin moment gives μ₀M = 0.21 T.", "The easiest direction comes out as [1 0 −1]. Spins along b cost 0.081 meV per magnetic atom more, and along [101], the hardest, 0.081. The barrier between the first two is K = 0.47 MJ/m³, to within about 0.02 from the k-points and their smearing.", "Orbital moments within atomic spheres, in second variation, with the spins along [1 0 −1] and then along b, and positive where parallel to the atom's spin: O1 0.016 and 0.001; O2 0.016 and 0.000 μB.", "The remaining notes are on the crystal's structure and ground state.", "The gap depends on the magnetic order: on the k-points of the final runs in r²SCAN, an order with opposed spins at +2.7 meV per O has a gap about 0.5 eV wider than the given order's."]}, "run_times": {"this_property": ["r²SCAN single point with force-theorem magnetic anisotropy (6 atoms, 192 k-points, spin-polarised): 55 s on 4 vCPUs (Intel Xeon).", "r²SCAN single point with force-theorem magnetic anisotropy, 2 runs (6 atoms, 375 k-points, spin-polarised): 31 s and 94 s (3,000-point k-mesh for the non-self-consistent bands) on 16 vCPUs (Intel Xeon).", "pymatgen, Ewald sums of magnetic dipoles: 2 s on 4 vCPUs (Intel Xeon).", "Together these used 37 vCPU-minutes."]}}